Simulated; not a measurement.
{"formula": "AuAlS2", "space_group": "R-3m", "property": "effective masses", "method": {"name": "r²SCAN without spin–orbit coupling or phonons, as the bare bands' conductivity masses, averaged over each edge's carriers at 300 K", "program": "The DFT code and BoltzTraP2 26.3.1", "known_error": "In our tests against HSE06 with spin–orbit coupling, r²SCAN's mean masses were 8% off for the electrons of 12 semiconductors and 13% off for the holes of nine, which were mostly too light."}, "notes": ["A carrier's mass is the harmonic mean over directions.", "The distance to the next band is the least at one k-point, among the states within 0.1 eV of the edge.", "Spin–orbit coupling on its heavy atoms can change the masses markedly.", "Coordinates of k are in the reciprocal axes of the conventional cell.", "The remaining notes are on the crystal's structure and ground state.", "The gap in r²SCAN is typically 20 to 30% too narrow, by our tests."], "structure": {"cell": {"a": 3.541, "c": 21.426}, "sites": [["Au", "3a", 0, 0, 0], ["Al", "3b", 0, 0, 0.5], ["S", "6c", 0, 0, 0.1074]], "relaxed_in": "r²SCAN", "starting_structure": "a calculated one from the Open Quantum Materials Database"}, "values": {"electron_mass_mₑ": 0.33, "electron_masses_by_direction_mₑ": {"in the ab plane": 0.28, "along c": 0.46}, "electron_density_of_states_mass_mₑ": 0.78, "effective_density_of_conduction_states_at_300_K_per_cm3": 1.7e+19, "conduction_bottom_at": "zone-boundary point k = (0.5, 0, 0.5)", "distance_to_the_next_conduction_band_eV": 1.83, "hole_mass_mₑ": 0.67, "hole_masses_by_direction_mₑ": {"in the ab plane": 0.67, "along c": 0.65}, "hole_density_of_states_mass_mₑ": 2.7, "effective_density_of_valence_states_at_300_K_per_cm3": 1.1e+20, "valence_top_at": "near k = (0, 0.15, 1.03)", "distance_to_the_next_valence_band_eV": 0.06}, "ground_state": {"method": "r²SCAN", "program": "dft", "energy_above_hull_meV_per_atom": 0, "magnetic_order": "none"}, "run_times": {"this_property": ["r²SCAN single point with band energies, 7 runs (4 atoms, 196 k-points): from 6 s (bands at 80 k-points) to 12 s (bands at 320 k-points) on 4 vCPUs (AMD EPYC), summing to 60 s.", "BoltzTraP2, band interpolation and Boltzmann transport (4 atoms, 3 bands, 650 irreducible k-points): 62 s on 4 vCPUs (AMD EPYC).", "Together these used 8.1 vCPU-minutes."]}}